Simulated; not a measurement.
{"formula": "RbH2SI", "space_group": "Pmma", "property": "effective masses", "method": {"name": "r²SCAN+rVV10 without spin–orbit coupling or phonons, as the bare bands' conductivity masses, averaged over each edge's carriers at 300 K", "program": "The DFT code and BoltzTraP2 26.3.1", "known_error": "In our tests against HSE06 with spin–orbit coupling, r²SCAN's mean masses were 8% off for the electrons of 12 semiconductors and 13% off for the holes of nine, which were mostly too light."}, "notes": ["The layers lie in the ab plane.", "A carrier's mass is the harmonic mean over directions.", "The distance to the next band is the least at one k-point, among the states within 0.1 eV of the edge.", "Spin–orbit coupling on its heavy atoms can change the masses markedly.", "The remaining notes are on the crystal's structure and ground state.", "The gap in r²SCAN+rVV10 is typically 20 to 30% too narrow, by our tests.", "With spin–orbit coupling a gap in r²SCAN+rVV10 is usually too narrow, so it needn't be nearer the real one than the gap without."], "caution": "The crystal's structure or ground state is in some doubt; see the notes after the results.", "structure": {"cell": {"a": 9.829, "b": 5.34, "c": 5.872}, "sites": [["Rb", "2a", 0, 0, 0], ["H", "4k", 0.25, 0.1852, 0.4207], ["S", "2e", 0.25, 0, 0.579], ["I", "2f", 0.25, 0.5, 0.0545]], "relaxed_in": "r²SCAN+rVV10", "starting_structure": "a calculated one, made by putting other elements into a structure from the Materials Project or the Crystallography Open Database and relaxing it with the learned potential PET-OMat"}, "values": {"electron_mass_mₑ": 0.45, "electron_masses_by_direction_mₑ": {"along a": 0.4, "along c": 0.42, "along b": 0.56}, "electron_mass_within_layers_mₑ": 0.47, "electron_density_of_states_mass_mₑ": 0.44, "effective_density_of_conduction_states_at_300_K_per_cm3": 7.3e+18, "conduction_bottom_at": "Γ", "distance_to_the_next_conduction_band_eV": 0.64, "hole_mass_mₑ": 1.6, "hole_masses_by_direction_mₑ": {"along c": 1.0, "along b": 1.4, "along a": 6.4}, "hole_mass_within_layers_mₑ": 2.3, "hole_density_of_states_mass_mₑ": 2.9, "effective_density_of_valence_states_at_300_K_per_cm3": 1.2e+20, "valence_top_at": "Γ", "distance_to_the_next_valence_band_eV": 0.0}, "ground_state": {"method": "r²SCAN+rVV10", "program": "dft", "energy_above_hull_meV_per_atom": 34, "magnetic_order": "none"}, "notes_on_the_results": {"notes": ["The remaining notes are on the crystal's structure and ground state.", "The crystal's relaxation moved far from the starting structure."]}, "run_times": {"this_property": ["r²SCAN+rVV10 single point with band energies, 3 runs (10 atoms, 36 k-points): from 8 s (bands at 1 k-point) to 12 s (bands at 43 k-points) on 4 vCPUs (Intel Xeon), summing to 32 s.", "r²SCAN+rVV10 single point with band energies, 4 runs (10 atoms, 36 k-points): from 6 s (bands at 249 k-points) to 11 s (bands at 320 k-points) on 16 vCPUs (Intel Xeon), summing to 34 s.", "BoltzTraP2, band interpolation and Boltzmann transport (10 atoms, 7 bands, 540 irreducible k-points): 12 s on 4 vCPUs (AMD EPYC).", "Together these used 12 vCPU-minutes."]}}